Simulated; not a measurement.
{"formula": "BaMg2BiSb", "space_group": "P3m1", "property": "dielectric response", "method": {"name": "r²SCAN perturbation theory for the field, and r²SCAN+rVV10 finite displacements for the vibrations, at 0 K", "program": "dft", "known_error": "In our tests against measurements, in r²SCAN, electronic permittivities of main-group and closed-shell compounds were typically 4% too high (65 crystals), and static ones under 20 were 4% off (85, mostly measured at room temperature)."}, "notes": ["In our tests on crystals that have gaps under 1.5 eV and no Pb or Bi, the electronic permittivity was up to 40% off.", "The indices and the reflectance, at normal incidence, hold well below the gap and above the vibrations, and the polarisability is by Clausius and Mossotti's relation. A single permittivity is a mean over directions, and the single index and the reflectance follow from the mean electronic permittivity. The principal indices are listed lowest first, and the birefringence is their spread.", "Tensors have x along a and y in the plane of a and b, and a Born tensor is that of the atom at its site's listed position, with a row for each direction of the field. An element's sites are numbered in the structure's order.", "The listed frequencies are harmonic, at Γ and transverse, with each degenerate set given once. Stability away from Γ wasn't calculated.", "The static permittivity is for a cell that keeps its shape, so it leaves out any part from a piezoelectric strain.", "The remaining notes are on the crystal's structure and ground state.", "Without spin–orbit coupling, the gap in r²SCAN+rVV10 of a compound of Pb, Bi or Po can be far wider than the real one, as it is in PbTe and Bi₂Te₃.", "With spin–orbit coupling a gap in r²SCAN+rVV10 is usually too narrow, so it needn't be nearer the real one than the gap without."], "caution": "Some of these results are doubtful; see the notes after them.", "values": {"static_permittivity": 15.1, "electronic_permittivity": 9.58, "ionic_permittivity": 5.51, "refractive_index": 3.09, "principal_refractive_indices": [3.094, 3.094, 3.097], "birefringence": 0.003, "reflectance_below_the_gap": 0.262, "electronic_polarisability_Å3_per_formula_unit": 29.1, "static_permittivity_tensor": [[14.5, 0, 0], [0, 14.5, 0], [0, 0, 16.2]], "electronic_permittivity_tensor": [[9.57, 0, 0], [0, 9.57, 0], [0, 0, 9.59]], "born_charges_e": [{"site": "Ba", "mean": 2.64, "tensor": [[2.33, 0, 0], [0, 2.33, 0], [0, 0, 3.27]]}, {"site": "Mg1", "mean": 1.76, "tensor": [[1.8, 0, 0], [0, 1.8, 0], [0, 0, 1.66]]}, {"site": "Mg2", "mean": 1.7, "tensor": [[1.81, 0, 0], [0, 1.81, 0], [0, 0, 1.48]]}, {"site": "Bi", "mean": -2.92, "tensor": [[-2.88, 0, 0], [0, -2.88, 0], [0, 0, -3.0]]}, {"site": "Sb", "mean": -3.18, "tensor": [[-3.06, 0, 0], [0, -3.06, 0], [0, 0, -3.42]]}], "infrared_active_frequencies_cm-1": [62, 84, 97, 111, 202, 213, 219, 241], "permittivity_that_each_adds": [0.07, 1.4, 1.08, 0.75, 1.8, 0.01, 0.02, 0.38], "other_optical_frequencies_cm-1": [], "highest_polar_longitudinal_frequency_cm-1": 256}, "structure": {"cell": {"a": 4.817, "c": 8.196}, "sites": [["Ba", "1a", 0, 0, 0], ["Mg", "1b", "1/3", "2/3", 0.3712], ["Mg", "1c", "2/3", "1/3", 0.6168], ["Bi", "1b", "1/3", "2/3", 0.7319], ["Sb", "1c", "2/3", "1/3", 0.2647]], "relaxed_in": "r²SCAN+rVV10", "starting_structure": "a calculated one from the Open Quantum Materials Database"}, "ground_state": {"method": "r²SCAN+rVV10", "program": "dft", "energy_above_hull_meV_per_atom": 2, "magnetic_order": "none"}, "notes_on_the_results": {"notes": ["The least direct gap is only 1.49 eV in r²SCAN+rVV10, whose gaps are usually too narrow, and spin–orbit coupling is left out, so the electronic permittivity and the figures that follow from it may be far off.", "Of the 5.51 that the ions add to the mean permittivity, 1.80 comes from the vibration at 202 cm⁻¹ (kinetic energy 86% Mg), 1.40 from that at 84 cm⁻¹ (67% Ba and 25% Sb) and 1.08 from that at 97 cm⁻¹ (49% Bi and 48% Ba). The polar vibrations' mean frequency, weighted by what each adds and taken over inverse squares, is 113 cm⁻¹.", "The lowest optical vibration's kinetic energy is 48% Bi and 37% Sb, and the highest one's 90% Mg."]}, "run_times": {"this_property": ["r²SCAN+rVV10 finite-difference Γ-point phonons with their ground state (5 atoms, 196 k-points): 24 s on 16 vCPUs (AMD EPYC).", "r²SCAN DFPT permittivity and Born charges with their ground state (5 atoms, 196 k-points, 405-point k-mesh for the density and further k-points of its own for the field's response): 33 s on 16 vCPUs (AMD EPYC).", "Together these used 15 vCPU-minutes."]}}